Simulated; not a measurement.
{"formula": "Y6MgAl5", "space_group": "Cmmm", "property": "electric field gradients and quadrupole couplings", "method": {"name": "r²SCAN", "program": "dft", "known_error": "In our tests on 74 crystals, 83 quadrupole couplings of various elements lay typically 10% from the measured ones, and within 25% four times in five, though small ones can be far off."}, "notes": ["The gradients are for atoms at rest. Vzz is the tensor's principal value of largest size. A coupling is the size of eQVzz/h, for the isotope's tabulated quadrupole moment Q (Stone, IAEA, INDC(NDS)-0833, 2021). A site's number counts its element's sites in the structure's order."], "caution": "Some of these results are doubtful; see the notes after them.", "values": {"sites": {"Y1": {"Vzz_1e21_V_per_m2": 0.9, "asymmetry": 0.23}, "Y2": {"Vzz_1e21_V_per_m2": -0.47, "asymmetry": 0.46}, "Mg": {"Vzz_1e21_V_per_m2": -0.09, "asymmetry": 0.86, "isotope": "25Mg", "quadrupole_coupling_size_MHz": 0.428, "highest_NQR_line_MHz": 0.116}, "Al1": {"Vzz_1e21_V_per_m2": -0.96, "asymmetry": 0.68, "Vzz_axis": "along c", "isotope": "27Al", "quadrupole_coupling_size_MHz": 3.41, "highest_NQR_line_MHz": 0.95}, "Al2": {"Vzz_1e21_V_per_m2": 0.81, "asymmetry": 0.22, "Vzz_axis": "along c", "isotope": "27Al", "quadrupole_coupling_size_MHz": 2.87, "highest_NQR_line_MHz": 0.851}, "Al3": {"Vzz_1e21_V_per_m2": 0.21, "asymmetry": 0.58, "Vzz_axis": "along a", "isotope": "27Al", "quadrupole_coupling_size_MHz": 0.74, "highest_NQR_line_MHz": 0.21}}}, "structure": {"cell": {"a": 5.131, "b": 15.435, "c": 7.237}, "sites": [["Y", "4k", 0, 0, 0.2568], ["Y", "8n", 0, 0.3301, 0.2507], ["Mg", "2b", 0.5, 0, 0], ["Al", "2c", 0.5, 0, 0.5], ["Al", "4i", 0, 0.1599, 0], ["Al", "4j", 0, 0.1654, 0.5]], "relaxed_in": "r²SCAN", "starting_structure": "a calculated one from the Alexandria database"}, "ground_state": {"method": "r²SCAN", "program": "dft", "energy_above_hull_meV_per_atom": 17, "magnetic_order": "none"}, "notes_on_the_results": {"notes": ["By Löwdin's projections, Al1's p orbital along the axis of Vzz holds 0.94 electrons, and the two across it 0.77 each on average; Al2's p orbital along the axis of Vzz holds 0.76 electrons, and the two across it 0.87 each on average; Al3's p orbital along the axis of Vzz holds 0.77 electrons, and the two across it 0.78 each on average. These counts move charge from anions to cations, so they compare only between sites with like neighbours, and to about 0.03 electron. In our tests an imbalance of under 0.2 electron followed the gradient poorly.", "At Y1, Y2 and Mg, a coarser mesh of k-points may change the gradient by up to a quarter, or by 0.04 × 10²¹ V/m² where it is small.", "Where the asymmetry is near 1, Vzz's sign and axis say little."]}, "run_times": {"this_property": ["r²SCAN single point with electric field gradients, 2 runs (12 atoms): 7 s (320 k-points) and 11 s (648 k-points) on 16 vCPUs.", "r²SCAN single point (12 atoms, 320 k-points): 9 s on 16 vCPUs (AMD EPYC).", "Together these used 7.2 vCPU-minutes."]}}